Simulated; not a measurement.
{"formula": "KNaS2O7", "space_group": "P-1", "property": "effective masses", "method": {"name": "r²SCAN without spin–orbit coupling or phonons, as the bare bands' conductivity masses, averaged over each edge's carriers at 300 K", "program": "The DFT code and BoltzTraP2 26.3.1", "known_error": "We have no test on bands as narrow as its holes', whose masses depend strongly on the functional, and whose real carriers often hop as small polarons, while in our tests the electrons' masses of 12 semiconductors were 8% off HSE06's."}, "notes": ["A carrier's mass is the harmonic mean over directions.", "The distance to the next band is the least at one k-point, among the states within 0.1 eV of the edge.", "A density-of-states mass gives the effective density of states at 300 K, and can lie under the conductivity mass where a band isn't parabolic.", "Coordinates of k are in the reciprocal axes of the conventional cell.", "The remaining notes are on the crystal's structure and ground state.", "The gap in r²SCAN is typically 20 to 30% too narrow, by our tests."], "values": {"electron_mass_mₑ": 0.59, "electron_masses_by_direction_mₑ": {"normal to the ab plane": 0.5, "at 9° from a": 0.65, "at 14° from the normal to the ac plane": 0.67}, "electron_density_of_states_mass_mₑ": 0.59, "effective_density_of_conduction_states_at_300_K_per_cm3": 1.1e+19, "conduction_bottom_at": "Γ", "distance_to_the_next_conduction_band_eV": 1.14, "hole_mass_mₑ": 20, "hole_masses_by_direction_mₑ": {"at 8° from a": 14, "at 19° from [01−1]": 18, "at 19° from [011]": 41}, "hole_density_of_states_mass_mₑ": 14, "effective_density_of_valence_states_at_300_K_per_cm3": 1.3e+21, "valence_top_at": "zone-boundary point k = (0, 0.5, 0)", "distance_to_the_next_valence_band_eV": 0.0}, "structure": {"cell": {"a": 5.887, "b": 7.161, "c": 7.41, "alpha": 100.98, "beta": 90.63, "gamma": 95.45}, "sites": [["K", "2i", 0.2179, 0.2778, 0.4333], ["Na", "2i", 0.1952, 0.1516, 0.9003], ["S", "2i", 0.2808, 0.671, 0.9039], ["S", "2i", 0.2982, 0.7787, 0.3067], ["O", "2i", 0.1087, 0.8953, 0.3085], ["O", "2i", 0.1073, 0.8019, 0.8943], ["O", "2i", 0.2266, 0.4815, 0.7964], ["O", "2i", 0.2804, 0.6544, 0.4394], ["O", "2i", 0.2682, 0.6217, 0.1126], ["O", "2i", 0.4804, 0.1154, 0.6952], ["O", "2i", 0.4898, 0.2436, 0.1134]], "relaxed_in": "r²SCAN", "starting_structure": "a calculated one from the Materials Project"}, "ground_state": {"method": "r²SCAN", "program": "dft", "energy_above_hull_meV_per_atom": 0, "magnetic_order": "none"}, "run_times": {"this_property": ["r²SCAN single point with band energies, 5 runs (22 atoms, 36 k-points): from 12 s (bands at 99 k-points) to 25 s (bands at 320 k-points) on 16 vCPUs (AMD EPYC), summing to 98 s.", "BoltzTraP2, band interpolation and Boltzmann transport (22 atoms, 6 bands, 525 irreducible k-points): 9 s on 4 vCPUs (AMD EPYC).", "Together these used 27 vCPU-minutes."]}}